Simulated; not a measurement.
{"formula": "La2Ag4Zn3Ga", "space_group": "P-4m2", "property": "Bader charges", "method": {"name": "r²SCAN, with Bader's analysis of the density", "program": "our DFT code", "known_error": "In our tests on over 100 crystals, our DFT code's and VASP's mean charges of an element differed by 0.01 e in the median, and by about 0.3 e at most, in perchlorates, where our DFT code's match a calculation with all the electrons."}, "notes": ["Sites are numbered by element in the order of the structure's list, and are given only where an element's atoms differ by 0.05 e or more.", "A Bader charge is not an oxidation state: in a salt it's usually smaller, and in an alloy it also counts how the atoms share the space.", "Our own script averages the atoms' charges, and gives any maximum of the density on a bond between two like atoms of a non-metal or metalloid to those atoms.", "Electrons between the atoms, as in an electride, count as an atom's unless the density has a maximum there."], "structure": {"cell": {"a": 4.43, "c": 10.726}, "sites": [["La", "2g", 0, 0.5, 0.2593], ["Ag", "1a", 0, 0, 0], ["Ag", "1b", 0.5, 0.5, 0], ["Ag", "2g", 0, 0.5, 0.6302], ["Zn", "1c", 0.5, 0.5, 0.5], ["Zn", "2g", 0, 0.5, 0.868], ["Ga", "1d", 0, 0, 0.5]], "relaxed_in": "r²SCAN", "starting_structure": "a calculated one from the Alexandria database"}, "values": {"mean_charges_e": {"La": 1.57, "Ag": -0.69, "Zn": -0.08, "Ga": -0.13}, "charges_of_unlike_sites_e": {"Ag1": -0.54, "Ag2": -0.54, "Ag3": -0.85, "Zn1": -0.03, "Zn2": -0.1}, "mean_basin_volumes_Å3": {"La": 23.8, "Ag": 23.0, "Zn": 17.4, "Ga": 18.7}}, "ground_state": {"method": "r²SCAN", "program": "our DFT code", "energy_above_hull_meV_per_atom": 77, "magnetic_order": "none"}, "run_times": {"this_property": ["Our DFT code, r²SCAN single point with Bader charges (10 atoms, 432 k-points): 61 s on 4 vCPUs (Intel Xeon)."]}}